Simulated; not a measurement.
{"formula": "Nb3VC2As2", "space_group": "P3m1", "property": "orbital make-up of the electronic states", "method": {"name": "r²SCAN, with Löwdin's projections of the states", "program": "our DFT code", "known_error": "In our tests on 61 crystals, our DFT code and VASP agreed within 0.05 eV on a centre and 1 point on a share nine times in ten, but another choice of orbitals often changes a share by 10 to 60% of itself, and typically moves a centre by 0.1 eV, or by 0.3 for an early metal's d and 0.7 for a metal's p."}, "notes": ["Our DFT code projects the states on free atoms' orbitals, made orthogonal by Löwdin's method, and our own script averages over energy, so counts and shares are approximate.", "A shell's centre is the mean energy of the middle 80% of its filled states, over all its element's atoms, and its marks are the means around their 10% and 90% points. Its count includes its share of the bonds, so a formally empty shell has one too.", "Energies are from the Fermi level, and states are counted down to −17 eV. A shell may have gaps between its marks, so its centre is a mean and needn't be a level. Weight in a distant band can pull a mark far out, and the centre too.", "Densities of states are of both spins, and are converged to about 5%, except beside narrow peaks and in dips. Those at the Fermi level are averaged over about 0.1 eV, so beside a steep edge they take in its tail.", "The rest of the states lies in shells that aren't named, such as most elements' outer s, or in no orbital, as between the atoms. Most metals' empty p shells aren't projected on, so their neighbours' counts and shares take in part of that weight."], "structure": {"cell": {"a": 3.292, "c": 11.706}, "sites": [["Nb", "1a", 0, 0, 0], ["Nb", "1a", 0, 0, 0.319], ["Nb", "1b", "1/3", "2/3", 0.5144], ["V", "1b", "1/3", "2/3", 0.8203], ["C", "1c", "2/3", "1/3", 0.4167], ["C", "1c", "2/3", "1/3", 0.9016], ["As", "1a", 0, 0, 0.6744], ["As", "1b", "1/3", "2/3", 0.1596]], "relaxed_in": "r²SCAN", "starting_structure": "a calculated one from the Open Quantum Materials Database"}, "values": {"filled_shells": {"Nb 4d": {"electrons_per_atom": 4.1, "centre_eV": -3.79, "lower_mark_eV": null, "upper_mark_eV": -1.0}, "V 3d": {"electrons_per_atom": 3.9, "centre_eV": -2.81, "lower_mark_eV": -6.6, "upper_mark_eV": -0.5}, "C 2p": {"electrons_per_atom": 3.2, "centre_eV": -4.66, "lower_mark_eV": -6.3, "upper_mark_eV": -2.9}, "As 4s": {"electrons_per_atom": 1.5, "centre_eV": -11.94, "lower_mark_eV": -13.3, "upper_mark_eV": -8.7}, "As 4p": {"electrons_per_atom": 3.6, "centre_eV": -4.06, "lower_mark_eV": -6.4, "upper_mark_eV": -1.6}}, "states_at_the_fermi_level_per_eV_per_atom": 0.4, "mean_states_per_eV_per_atom_in_ranges_from_the_fermi_level": {"−1.5 to 0 eV": 0.36, "−0.3 to 0 eV": 0.37, "0 to 0.3 eV": 0.43, "0 to 1.5 eV": 0.66}, "shares_at_the_fermi_level_percent": {"Nb 4d": 51, "V 3d": 31, "As 4p": 10, "C 2p": 5, "As 4s": 1, "the rest": 2}, "states_at_the_fermi_level_per_eV_per_atom_of_its_element": {"Nb 4d": 0.54, "V 3d": 1.0, "C 2p": 0.078, "As 4s": 0.016, "As 4p": 0.16}}, "ground_state": {"method": "r²SCAN", "program": "our DFT code", "energy_above_hull_meV_per_atom": 36, "magnetic_order": "none"}, "notes_on_the_results": {"notes": ["Part of Nb 4d lies far down, among the s bands, which pull its lower mark down to −9.1 eV, so that isn't given as a value.", "Within 1.5 eV of the Fermi level the density of states, per eV and atom and averaged over about 0.1 eV, is highest (0.93) at +0.85 eV. Within 1.5 eV of the Fermi level it is lowest (0.20) at −0.85 eV."]}, "run_times": {"this_property": ["Our DFT code, r²SCAN single point with density of states (8 atoms, 432 k-points, 3,174-point k-mesh for the density of states): 22 s on 16 vCPUs (AMD EPYC)."]}}